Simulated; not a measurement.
{"formula": "SnV4Te8", "space_group": "F-43m", "property": "magnetocrystalline anisotropy and orbital moments", "method": {"name": "r²SCAN with spin–orbit coupling, in the projected form, by second variation, summed by tetrahedra, without the spins' canting", "program": "dft", "known_error": "On 20 ferromagnetic metals in our tests, given their measured structures and orders, it had the measured easy direction for 16 and the anisotropy constant within a factor of two for 10, but another order can reverse its sign. r²SCAN has no unique form for spins that can tilt. On 60 random magnets with small cells, in the DFT code but with smearing, older PAW data and coarser k-meshes, the spin–orbit part in its multicollinear form, which we trust less, differed from the projected form's by a median of 21%, and had the other sign for 6."}, "notes": ["These values belong to the calculated collinear order, which may well not be the real one, and another order would have others.", "The anisotropy is for 0 K, and includes the dipolar energy. We haven't tested the orbital moments against measurements.", "An element's sites are numbered as they come in the structure.", "The remaining notes are on the crystal's structure and ground state.", "r²SCAN+rVV10 can give a metal moments that are too large, or that the real one lacks, and can choose the wrong order."], "caution": "Some of these results are doubtful; see the notes after them.", "structure": {"cell": {"a": 11.292}, "sites": [["Sn", "4a", 0, 0, 0], ["V", "16e", 0.3917, 0.3917, 0.3917], ["Te", "16e", 0.1418, 0.1418, 0.1418], ["Te", "16e", 0.628, 0.628, 0.628]], "relaxed_in": "r²SCAN+rVV10", "starting_structure": "a calculated one from the Alexandria database"}, "values": {"anisotropy_constant_MJ_per_m3": 0.019, "anisotropy_energy_meV_per_magnetic_atom": 0.011, "easy_axis": "[1 −1 1]", "direction_is_clear_of_the_k_point_error": false, "spin_magnetisation_T": 0.25, "orbital_moments_μB": {"spins along [1 −1 1]": {"V": -0.024, "Te1": 0.007, "Te2": 0.027}, "spins along [110]": {"V": -0.018, "Te1": 0.007, "Te2": 0.023}}}, "ground_state": {"method": "r²SCAN+rVV10", "program": "dft", "energy_above_hull_meV_per_atom": 49, "magnetic_order": "ferromagnetic"}, "notes_on_the_results": {"notes": ["Spin–orbit coupling is added to the collinear state by second variation. In r²SCAN the spin moments within atomic spheres are V 2.11 and 1.99; Te1 −0.11; Te2 −0.16 μB.", "The easy axis comes out as [1 −1 1]. Spins at right angles to it, along [110], cost 0.011 meV per magnetic atom more, so K = 0.019 MJ/m³, to within about 0.104 from the k-points and how they are summed. K is too near its error, so which direction is easier isn't settled. The order has less symmetry than the crystal, and these directions are for one of its domains.", "In meV per magnetic atom, the energy along [110] less that along [1 −1 1] is made of +0.128 from spin–orbit coupling in second variation with smearing, −0.117 from removing the smearing and +0.000 from the dipolar fields between the atoms (without a sample's shape). Half the change in each element's spin–orbit energy is Sn +0.016, V +0.125, Te −0.013. That splits what two elements cause together equally between them, and would add up to the first part if second order were exact. The shares leave out what removing the smearing adds, so they are at best a rough guide to which element causes the anisotropy.", "Orbital moments are means over a site's atoms, projected on orthogonalised (Löwdin) atomic orbitals, in second variation, and positive where parallel to the atom's spin.", "The anisotropy field 2|K|/M would be 0.190 T and the hardness 0.61, but no field, magnetic hardness or energy product is given as a value, since K's sign isn't settled.", "The dipolar part is summed over the spin density of the run without spin–orbit coupling. It leaves out each atom's field on itself, taking an atom to be all the points that lie nearest to it.", "In its projected form, r²SCAN sees the spin density only along the direction that is being tested, so a tilt of the spins away from that direction has no exchange field. Symmetry lets the spins cant when they lie along some of these directions. The projected form leaves out the energy of that canting, which can exceed the whole anisotropy, and reverse its sign.", "The finest k-mesh has 3,375 points. The directions' energies are summed on it by tetrahedra, which have no smearing but converge more slowly with the k-mesh. The density, the spin and orbital moments and the elements' shares have a Gaussian smearing of 0.1 eV. The PAW data and the cutoff, of 429 eV, are the defaults of the DFT code.", "The remaining notes are on the crystal's structure and ground state.", "A distortion to a lower symmetry strains the crystal by up to 1.0% and shifts atoms by up to 0.08 Å, which is averaged out in the structure that is given."]}, "run_times": {"this_property": ["r²SCAN single point (13 atoms, 5×5×5 k-mesh, spin-polarised): 21 s on 8 vCPUs (Intel Xeon).", "NumPy and SciPy, dipolar sum over the spin density: 7 s on 8 vCPUs (Intel Xeon).", "r²SCAN single point with force-theorem magnetic anisotropy, continued from the converged state, 2 runs (13 atoms, 5×5×5 k-mesh, spin-polarised): 3.1 min (10×10×10 k-mesh for the non-self-consistent bands) and 7.0 min (15×15×15 k-mesh for the non-self-consistent bands) on 8 vCPUs (Intel Xeon).", "Together these used 85 vCPU-minutes."]}}